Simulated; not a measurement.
{"series": "dissociative adsorption, as the cover of the other sites changes (reaction: H₂O(g) → OH* + H*; crystal: Si; face: (001)-2×1; at the two atoms of one dimer (bare Ge and bare Ge))", "what_changes": "the cover of the other sites", "about": "These values are gathered from the members' own records, and the series may have further members that aren't given here. A pair of members is compared in the methods that have both. The methods disagree on it if two put it in opposite orders, each by more than any stated margin, and it's otherwise too close to tell if one is within that margin. Signs are counted likewise. A percentage is null where the mean size is within the margin. Agreement between methods doesn't show that they're right.", "quantities": [{"quantity": "the barrier from the lowest earlier minimum on the surface to the saddle, in eV", "methods_and_checks": [{"for": ["H"], "about": "Plane-wave PAW DFT on slabs in the DFT code, with no zero-point terms. A learned potential proposed the structures, r²SCAN+rVV10 converged them, and any other method is a single point on those. This sort of step missed our check against measurements. Against 3 measured activation energies of hydrides' and HCl's sticking on Si(001) and Ge(001), with zero-point terms added and the lowest of our mechanisms for each, r²SCAN+rVV10 was off by 0.33 eV on average (98% of their mean size), and too low in each. On the same structures the error was 0.26 eV (77%) in HSE06-D3(BJ), 0.21 eV (62%) in rev-vdW-DF2, 0.19 eV (57%) in RPBE. An apparent activation energy of sticking is only a rough measure of the saddle's energy from the gas. RPBE has no dispersion term, so can put a state that dispersion binds, as it does a large adsorbed molecule, far too high. The methods' agreement is therefore also counted without it. A value “on a cluster” is a hybrid's on the slab, corrected to the named method on a cluster that is cut from it, and so isn't independent of that hybrid's."}, {"for": ["none"], "about": "Plane-wave PAW DFT on slabs in the DFT code, with no zero-point terms. A learned potential proposed the structures, r²SCAN+rVV10 converged them, and any other method is a single point on those. This sort of step missed our check against measurements. Against 3 measured activation energies of hydrides' and HCl's sticking on Si(001) and Ge(001), with zero-point terms added and the lowest of our mechanisms for each, r²SCAN+rVV10 was off by 0.33 eV on average (98% of their mean size), and too low in each. On the same structures the error was 0.26 eV (77%) in HSE06-D3(BJ), 0.21 eV (62%) in rev-vdW-DF2, 0.19 eV (57%) in RPBE. An apparent activation energy of sticking is only a rough measure of the saddle's energy from the gas. RPBE has no dispersion term, so can put a state that dispersion binds, as it does a large adsorbed molecule, far too high. The methods' agreement is therefore also counted without it."}], "members": [{"member": "H", "r²SCAN+rVV10": 0.66, "CCSD(T) on a cluster": 0.81, "HSE06-D3(BJ)": 0.8, "rev-vdW-DF2": 0.71, "RPBE": 0.8, "ωB97M-V": 0.88}, {"member": "none", "note": "Its own record lists a doubt.", "r²SCAN+rVV10": 1.04, "HSE06-D3(BJ)": 1.21, "rev-vdW-DF2": 1.07, "RPBE": 1.1}], "agreement": {"margin": 0.03, "all methods but CCSD(T) on a cluster and RPBE": {"on_each_member's_sign": {"agree": 2, "disagree": 0}, "on_each_pair's_order": {"agree": 1, "disagree": 0}}, "all methods": {"on_each_member's_sign": {"agree": 2, "disagree": 0}, "on_each_pair's_order": {"agree": 1, "disagree": 0}}, "HSE06-D3(BJ) against r²SCAN+rVV10": {"on_each_member's_sign": {"agree": 2, "disagree": 0}, "on_each_pair's_order": {"agree": 1, "disagree": 0}, "mean_difference": 0.155, "mean_absolute_difference_as_percent_of_the_mean_size": 18.2, "mean_absolute_difference_in_changes_between_members_as_percent_of_their_mean_size": 7.9}, "rev-vdW-DF2 against r²SCAN+rVV10": {"on_each_member's_sign": {"agree": 2, "disagree": 0}, "on_each_pair's_order": {"agree": 1, "disagree": 0}, "mean_difference": 0.04, "mean_absolute_difference_as_percent_of_the_mean_size": 4.7, "mean_absolute_difference_in_changes_between_members_as_percent_of_their_mean_size": 5.3}, "RPBE against r²SCAN+rVV10": {"on_each_member's_sign": {"agree": 2, "disagree": 0}, "on_each_pair's_order": {"agree": 1, "disagree": 0}, "mean_difference": 0.1, "mean_absolute_difference_as_percent_of_the_mean_size": 11.8, "mean_absolute_difference_in_changes_between_members_as_percent_of_their_mean_size": 21.1}}}, {"quantity": "the largest rise on the whole way from the reactants to the products, any desorption included, in eV", "methods_and_checks": [{"for": ["H"], "about": "Plane-wave PAW DFT on slabs in the DFT code, with no zero-point terms. A learned potential proposed the structures, r²SCAN+rVV10 converged them, and any other method is a single point on those. This sort of step missed our check against measurements. Against 3 measured activation energies of hydrides' and HCl's sticking on Si(001) and Ge(001), with zero-point terms added and the lowest of our mechanisms for each, r²SCAN+rVV10 was off by 0.33 eV on average (98% of their mean size), and too low in each. On the same structures the error was 0.26 eV (77%) in HSE06-D3(BJ), 0.21 eV (62%) in rev-vdW-DF2, 0.19 eV (57%) in RPBE. An apparent activation energy of sticking is only a rough measure of the saddle's energy from the gas. RPBE has no dispersion term, so can put a state that dispersion binds, as it does a large adsorbed molecule, far too high. The methods' agreement is therefore also counted without it. A value “on a cluster” is a hybrid's on the slab, corrected to the named method on a cluster that is cut from it, and so isn't independent of that hybrid's."}, {"for": ["none"], "about": "Plane-wave PAW DFT on slabs in the DFT code, with no zero-point terms. A learned potential proposed the structures, r²SCAN+rVV10 converged them, and any other method is a single point on those. This sort of step missed our check against measurements. Against 3 measured activation energies of hydrides' and HCl's sticking on Si(001) and Ge(001), with zero-point terms added and the lowest of our mechanisms for each, r²SCAN+rVV10 was off by 0.33 eV on average (98% of their mean size), and too low in each. On the same structures the error was 0.26 eV (77%) in HSE06-D3(BJ), 0.21 eV (62%) in rev-vdW-DF2, 0.19 eV (57%) in RPBE. An apparent activation energy of sticking is only a rough measure of the saddle's energy from the gas. RPBE has no dispersion term, so can put a state that dispersion binds, as it does a large adsorbed molecule, far too high. The methods' agreement is therefore also counted without it."}], "members": [{"member": "H", "r²SCAN+rVV10": 0.66, "CCSD(T) on a cluster": 0.81, "HSE06-D3(BJ)": 0.8, "rev-vdW-DF2": 0.71, "RPBE": 0.8, "ωB97M-V": 0.88}, {"member": "none", "note": "Its own record lists a doubt.", "r²SCAN+rVV10": 1.04, "HSE06-D3(BJ)": 1.21, "rev-vdW-DF2": 1.07, "RPBE": 1.1}], "agreement": {"margin": 0.03, "all methods but CCSD(T) on a cluster and RPBE": {"on_each_member's_sign": {"agree": 2, "disagree": 0}, "on_each_pair's_order": {"agree": 1, "disagree": 0}}, "all methods": {"on_each_member's_sign": {"agree": 2, "disagree": 0}, "on_each_pair's_order": {"agree": 1, "disagree": 0}}, "HSE06-D3(BJ) against r²SCAN+rVV10": {"on_each_member's_sign": {"agree": 2, "disagree": 0}, "on_each_pair's_order": {"agree": 1, "disagree": 0}, "mean_difference": 0.155, "mean_absolute_difference_as_percent_of_the_mean_size": 18.2, "mean_absolute_difference_in_changes_between_members_as_percent_of_their_mean_size": 7.9}, "rev-vdW-DF2 against r²SCAN+rVV10": {"on_each_member's_sign": {"agree": 2, "disagree": 0}, "on_each_pair's_order": {"agree": 1, "disagree": 0}, "mean_difference": 0.04, "mean_absolute_difference_as_percent_of_the_mean_size": 4.7, "mean_absolute_difference_in_changes_between_members_as_percent_of_their_mean_size": 5.3}, "RPBE against r²SCAN+rVV10": {"on_each_member's_sign": {"agree": 2, "disagree": 0}, "on_each_pair's_order": {"agree": 1, "disagree": 0}, "mean_difference": 0.1, "mean_absolute_difference_as_percent_of_the_mean_size": 11.8, "mean_absolute_difference_in_changes_between_members_as_percent_of_their_mean_size": 21.1}}}, {"quantity": "the saddle's energy from the gas, in eV", "methods_and_checks": [{"for": ["H"], "about": "Plane-wave PAW DFT on slabs in the DFT code, with no zero-point terms. A learned potential proposed the structures, r²SCAN+rVV10 converged them, and any other method is a single point on those. This sort of step missed our check against measurements. Against 3 measured activation energies of hydrides' and HCl's sticking on Si(001) and Ge(001), with zero-point terms added and the lowest of our mechanisms for each, r²SCAN+rVV10 was off by 0.33 eV on average (98% of their mean size), and too low in each. On the same structures the error was 0.26 eV (77%) in HSE06-D3(BJ), 0.21 eV (62%) in rev-vdW-DF2, 0.19 eV (57%) in RPBE. An apparent activation energy of sticking is only a rough measure of the saddle's energy from the gas. RPBE has no dispersion term, so can put a state that dispersion binds, as it does a large adsorbed molecule, far too high. The methods' agreement is therefore also counted without it. A value “on a cluster” is a hybrid's on the slab, corrected to the named method on a cluster that is cut from it, and so isn't independent of that hybrid's."}, {"for": ["none"], "about": "Plane-wave PAW DFT on slabs in the DFT code, with no zero-point terms. A learned potential proposed the structures, r²SCAN+rVV10 converged them, and any other method is a single point on those. This sort of step missed our check against measurements. Against 3 measured activation energies of hydrides' and HCl's sticking on Si(001) and Ge(001), with zero-point terms added and the lowest of our mechanisms for each, r²SCAN+rVV10 was off by 0.33 eV on average (98% of their mean size), and too low in each. On the same structures the error was 0.26 eV (77%) in HSE06-D3(BJ), 0.21 eV (62%) in rev-vdW-DF2, 0.19 eV (57%) in RPBE. An apparent activation energy of sticking is only a rough measure of the saddle's energy from the gas. RPBE has no dispersion term, so can put a state that dispersion binds, as it does a large adsorbed molecule, far too high. The methods' agreement is therefore also counted without it."}], "members": [{"member": "H", "r²SCAN+rVV10": 0.03, "CCSD(T) on a cluster": 0.25, "HSE06-D3(BJ)": 0.22, "rev-vdW-DF2": 0.2, "RPBE": 0.56, "ωB97M-V": 0.2}, {"member": "none", "note": "Its own record lists a doubt.", "r²SCAN+rVV10": 0.12, "HSE06-D3(BJ)": 0.34, "rev-vdW-DF2": 0.3, "RPBE": 0.68}], "agreement": {"margin": 0.03, "all methods but CCSD(T) on a cluster and RPBE": {"on_each_member's_sign": {"agree": 1, "disagree": 0, "too_close_to_tell": 1}, "on_each_pair's_order": {"agree": 1, "disagree": 0}}, "all methods": {"on_each_member's_sign": {"agree": 1, "disagree": 0, "too_close_to_tell": 1}, "on_each_pair's_order": {"agree": 1, "disagree": 0}}, "HSE06-D3(BJ) against r²SCAN+rVV10": {"on_each_member's_sign": {"agree": 1, "disagree": 0, "too_close_to_tell": 1}, "on_each_pair's_order": {"agree": 1, "disagree": 0}, "mean_difference": 0.205, "mean_absolute_difference_as_percent_of_the_mean_size": 273.3, "mean_absolute_difference_in_changes_between_members_as_percent_of_their_mean_size": 33.3}, "rev-vdW-DF2 against r²SCAN+rVV10": {"on_each_member's_sign": {"agree": 1, "disagree": 0, "too_close_to_tell": 1}, "on_each_pair's_order": {"agree": 1, "disagree": 0}, "mean_difference": 0.175, "mean_absolute_difference_as_percent_of_the_mean_size": 233.3, "mean_absolute_difference_in_changes_between_members_as_percent_of_their_mean_size": 11.1}, "RPBE against r²SCAN+rVV10": {"on_each_member's_sign": {"agree": 1, "disagree": 0, "too_close_to_tell": 1}, "on_each_pair's_order": {"agree": 1, "disagree": 0}, "mean_difference": 0.545, "mean_absolute_difference_as_percent_of_the_mean_size": 726.7, "mean_absolute_difference_in_changes_between_members_as_percent_of_their_mean_size": 33.3}}}, {"quantity": "the adsorption energy, in eV", "methods_and_checks": [{"for": ["H"], "about": "Plane-wave PAW DFT on slabs in the DFT code, with no zero-point terms. A learned potential proposed the structures, r²SCAN+rVV10 converged them, and any other method is a single point on those. This sort of step missed our check against measurements. Against 3 measured activation energies of hydrides' and HCl's sticking on Si(001) and Ge(001), with zero-point terms added and the lowest of our mechanisms for each, r²SCAN+rVV10 was off by 0.33 eV on average (98% of their mean size), and too low in each. On the same structures the error was 0.26 eV (77%) in HSE06-D3(BJ), 0.21 eV (62%) in rev-vdW-DF2, 0.19 eV (57%) in RPBE. An apparent activation energy of sticking is only a rough measure of the saddle's energy from the gas. RPBE has no dispersion term, so can put a state that dispersion binds, as it does a large adsorbed molecule, far too high. The methods' agreement is therefore also counted without it. A value “on a cluster” is a hybrid's on the slab, corrected to the named method on a cluster that is cut from it, and so isn't independent of that hybrid's."}, {"for": ["none"], "about": "Plane-wave PAW DFT on slabs in the DFT code, with no zero-point terms. A learned potential proposed the structures, r²SCAN+rVV10 converged them, and any other method is a single point on those. This sort of step missed our check against measurements. Against 3 measured activation energies of hydrides' and HCl's sticking on Si(001) and Ge(001), with zero-point terms added and the lowest of our mechanisms for each, r²SCAN+rVV10 was off by 0.33 eV on average (98% of their mean size), and too low in each. On the same structures the error was 0.26 eV (77%) in HSE06-D3(BJ), 0.21 eV (62%) in rev-vdW-DF2, 0.19 eV (57%) in RPBE. An apparent activation energy of sticking is only a rough measure of the saddle's energy from the gas. RPBE has no dispersion term, so can put a state that dispersion binds, as it does a large adsorbed molecule, far too high. The methods' agreement is therefore also counted without it."}], "members": [{"member": "H", "r²SCAN+rVV10": -0.63, "CCSD(T) on a cluster": -0.56, "HSE06-D3(BJ)": -0.58, "rev-vdW-DF2": -0.51, "RPBE": -0.23, "ωB97M-V": -0.68}, {"member": "none", "note": "Its own record lists a doubt.", "r²SCAN+rVV10": -0.92, "HSE06-D3(BJ)": -0.87, "rev-vdW-DF2": -0.77, "RPBE": -0.42}], "agreement": {"margin": 0.03, "all methods but CCSD(T) on a cluster and RPBE": {"on_each_member's_sign": {"agree": 2, "disagree": 0}, "on_each_pair's_order": {"agree": 1, "disagree": 0}}, "all methods": {"on_each_member's_sign": {"agree": 2, "disagree": 0}, "on_each_pair's_order": {"agree": 1, "disagree": 0}}, "HSE06-D3(BJ) against r²SCAN+rVV10": {"on_each_member's_sign": {"agree": 2, "disagree": 0}, "on_each_pair's_order": {"agree": 1, "disagree": 0}, "mean_difference": 0.05, "mean_absolute_difference_as_percent_of_the_mean_size": 6.5, "mean_absolute_difference_in_changes_between_members_as_percent_of_their_mean_size": 0.0}, "rev-vdW-DF2 against r²SCAN+rVV10": {"on_each_member's_sign": {"agree": 2, "disagree": 0}, "on_each_pair's_order": {"agree": 1, "disagree": 0}, "mean_difference": 0.135, "mean_absolute_difference_as_percent_of_the_mean_size": 17.4, "mean_absolute_difference_in_changes_between_members_as_percent_of_their_mean_size": 10.3}, "RPBE against r²SCAN+rVV10": {"on_each_member's_sign": {"agree": 2, "disagree": 0}, "on_each_pair's_order": {"agree": 1, "disagree": 0}, "mean_difference": 0.45, "mean_absolute_difference_as_percent_of_the_mean_size": 58.1, "mean_absolute_difference_in_changes_between_members_as_percent_of_their_mean_size": 34.5}}}, {"quantity": "the reaction energy, in eV", "methods_and_checks": [{"for": ["H"], "about": "Plane-wave PAW DFT on slabs in the DFT code, with no zero-point terms. A learned potential proposed the structures, r²SCAN+rVV10 converged them, and any other method is a single point on those. This sort of step missed our check against measurements. Against 3 measured activation energies of hydrides' and HCl's sticking on Si(001) and Ge(001), with zero-point terms added and the lowest of our mechanisms for each, r²SCAN+rVV10 was off by 0.33 eV on average (98% of their mean size), and too low in each. On the same structures the error was 0.26 eV (77%) in HSE06-D3(BJ), 0.21 eV (62%) in rev-vdW-DF2, 0.19 eV (57%) in RPBE. An apparent activation energy of sticking is only a rough measure of the saddle's energy from the gas. RPBE has no dispersion term, so can put a state that dispersion binds, as it does a large adsorbed molecule, far too high. The methods' agreement is therefore also counted without it. A value “on a cluster” is a hybrid's on the slab, corrected to the named method on a cluster that is cut from it, and so isn't independent of that hybrid's."}, {"for": ["none"], "about": "Plane-wave PAW DFT on slabs in the DFT code, with no zero-point terms. A learned potential proposed the structures, r²SCAN+rVV10 converged them, and any other method is a single point on those. This sort of step missed our check against measurements. Against 3 measured activation energies of hydrides' and HCl's sticking on Si(001) and Ge(001), with zero-point terms added and the lowest of our mechanisms for each, r²SCAN+rVV10 was off by 0.33 eV on average (98% of their mean size), and too low in each. On the same structures the error was 0.26 eV (77%) in HSE06-D3(BJ), 0.21 eV (62%) in rev-vdW-DF2, 0.19 eV (57%) in RPBE. An apparent activation energy of sticking is only a rough measure of the saddle's energy from the gas. RPBE has no dispersion term, so can put a state that dispersion binds, as it does a large adsorbed molecule, far too high. The methods' agreement is therefore also counted without it."}], "members": [{"member": "H", "r²SCAN+rVV10": -1.52, "CCSD(T) on a cluster": -1.49, "HSE06-D3(BJ)": -1.39, "rev-vdW-DF2": -1.18, "RPBE": -0.9, "ωB97M-V": -1.57}, {"member": "none", "note": "Its own record lists a doubt.", "r²SCAN+rVV10": -1.32, "HSE06-D3(BJ)": -1.16, "rev-vdW-DF2": -0.98, "RPBE": -0.68}], "agreement": {"margin": 0.03, "all methods but CCSD(T) on a cluster and RPBE": {"on_each_member's_sign": {"agree": 2, "disagree": 0}, "on_each_pair's_order": {"agree": 1, "disagree": 0}}, "all methods": {"on_each_member's_sign": {"agree": 2, "disagree": 0}, "on_each_pair's_order": {"agree": 1, "disagree": 0}}, "HSE06-D3(BJ) against r²SCAN+rVV10": {"on_each_member's_sign": {"agree": 2, "disagree": 0}, "on_each_pair's_order": {"agree": 1, "disagree": 0}, "mean_difference": 0.145, "mean_absolute_difference_as_percent_of_the_mean_size": 10.2, "mean_absolute_difference_in_changes_between_members_as_percent_of_their_mean_size": 15.0}, "rev-vdW-DF2 against r²SCAN+rVV10": {"on_each_member's_sign": {"agree": 2, "disagree": 0}, "on_each_pair's_order": {"agree": 1, "disagree": 0}, "mean_difference": 0.34, "mean_absolute_difference_as_percent_of_the_mean_size": 23.9, "mean_absolute_difference_in_changes_between_members_as_percent_of_their_mean_size": 0.0}, "RPBE against r²SCAN+rVV10": {"on_each_member's_sign": {"agree": 2, "disagree": 0}, "on_each_pair's_order": {"agree": 1, "disagree": 0}, "mean_difference": 0.63, "mean_absolute_difference_as_percent_of_the_mean_size": 44.4, "mean_absolute_difference_in_changes_between_members_as_percent_of_their_mean_size": 10.0}}}]}